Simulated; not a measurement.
{"property": "formation energy and charge levels of a defect in a 2D semiconductor or insulator", "host": "monolayer WSe₂ (2H) under 2% biaxial tension", "formula": "WSe2", "defect": "an interstitial of Ti inside the layer", "symbol": "Ti_i", "series": ["Interstitials in monolayer WSe₂ under 2% biaxial tension, with what is put in changing", "Ti_i in monolayer WSe₂, with the biaxial strain changing"], "method": "Plane-wave PAW DFT in our DFT code, on a free-standing monolayer that repeats only in its plane, with no symmetry and no vibrations. r²SCAN+rVV10 made 100 rough relaxations in a cell of 48 sites at one k-point, from different sites, remade bonds, random moves and net spins, and from the lowest neutral shapes among 120 relaxations in a learned potential. The search had no starts from the learned potential PET-MAD. In 3,051 other cases its starts gave a neutral form over 0.1 eV (4% of a typical gap) below the other first starts' in 1.0%, and such a form of another defect in 2.4%. That test covered only neutral states. r²SCAN+rVV10 relaxed the lowest few at each charge in the main cell of 108 sites at Γ, and HSE06, which has no dispersion here, relaxed the lowest few of those, and each charge's shape at the next. r²SCAN+rVV10 also tried HSE06's lowest. rev-vdW-DF2 relaxed only r²SCAN+rVV10's lowest, or failing that HSE06's. Each of these three functionals has its own lattice, which is strained and held. Forces were brought under 0.025 eV/Å. The charges from −2 to +2 were tried. The screened hybrid is a single point on HSE06's structure. It is r²SCAN with a share of exact exchange that follows the sheet's calculated screening, from 6% at short range to 100% at long range. Spin–orbit coupling is only in the values that name it, which are single points with any moment along the normal. Each listed charge's lowest state in the main cell was tested by our DFT code's search for lower electronic states. A charged cell is corrected to a lone defect by our own form of the dielectric-slab correction (after Komsa and others, Phys. Rev. X 4, 031044), with r²SCAN+rVV10's static polarisabilities and the far atoms' potentials.", "lab_check_and_known_error": "This kind missed its lab check for levels, sites and ionisation energies, and passed it for the type of doping. The levels were measured by tunnelling in Mo and W dichalcogenides on substrates, while these sheets are free, and are themselves uncertain by 0.1 to 0.35 eV. With spin–orbit shifts added, HSE06's one-electron levels missed 21 measured depths by 0.30 eV on average (14% of the gap, against a mark of 10%), mostly by being shallower, and ordered 87% of clearly different pairs rightly. Its charge transition levels missed 12 by 0.29 eV (15%), the screened hybrid's by 0.27 (14%), and both ordered only 55% rightly. HSE06 had the measured type of doping in 24 of 26 cases, and the site, shape or spin in 10 of 14, some of them measured on thicker crystals, and two hosts' ionisation energies missed by 3% on average. Before doubtful measurements were set aside those were 25 of 29, 10 of 15 and, for three hosts, 6%. No formation energy was checked against a measurement. In r²SCAN+rVV10, and mostly in Mo and W dichalcogenides, a cell about twice as large moved formation energies and levels by 0.02 eV on average (under 1% of the mean energy or gap), though a shallow carrier's can move by 0.2. In that functional VASP repeated 49 formation energies to 0.02 eV on average (0.7% of their mean size), and 99 levels to under 0.01 eV (0.3% of the gap). In 59 cases from across this kind, a search with three times the starts found an HSE06 state that was over 0.1 eV lower (4% of a typical gap) at 10 of 195 charges, by up to 0.85 eV, though at none in a Mo or W dichalcogenide.", "definitions": "A defect counts as named while its guests stay near their sites and no other atom leaves its own by most of a bond. Other defects of the same atoms, such as swaps, weren't searched in full. Charge transition levels are thermodynamic, between the lowest shapes and spins found at each charge, and include the weakly screened energy of charging a sheet in vacuum. Of the band gaps, only the screened hybrid's and G₀W₀'s have that energy too, so a level just beyond another method's edge (a negative depth) can be inside a free sheet's gap. The screened hybrid's depths can be a few tenths of an eV too large, as its gap is mostly wider than G₀W₀'s and lacks spin–orbit coupling. A substrate or a dielectric would narrow the gap, and make donors and acceptors shallower. A carrier spreads over the cell if its mean weight on the outer half of the atoms is over 60% of that on all. A charge that is only such a carrier isn't counted, and a method that doesn't hold a charge has no value for its levels. A defect that is positive at mid-gap acts as a donor, and one that is negative as an acceptor, while a neutral one may still be a deep trap. There two charges are given where a level lies within 0.1 eV, and a neutral defect's spread carrier counts as given up. The screening length is 2π times the in-plane polarisability. One-electron levels are Kohn–Sham eigenvalues above that method's valence band, aligned by the far atoms with no charge correction. They're among the ten bands on either side of the last filled one, less those that spread over the cell. Without spin or spin–orbit coupling each holds two electrons. HSE06's solid reservoirs have r²SCAN+rVV10's cells, which are scaled to its own minimum unless they hold layers, chains or molecules. In a limit that is rich in one of the host's elements, the monolayer sets the other's, and no further compound is considered. A method in which the monolayer is unstable against its elements has no such limits. Heights count from the bent sheet, and nearest atoms are in Å from the defect's middle, with z along the normal. Moments are Hirshfeld's. A small v is a vacancy.", "notes": ["In HSE06 the level to the charge +2 lies well inside the valence band, and isn't listed.", "In HSE06 the level to the charge -2 lies well inside the conduction band, and isn't listed.", "In HSE06 the charge +1 is stable over less than 0.15 eV, which is within the method's error.", "In HSE06 the charge -1 is stable over less than 0.15 eV, which is within the method's error."], "host_values": {"lattice_constants_Å": {"HSE06": [3.353], "r²SCAN+rVV10": [3.365], "rev-vdW-DF2": [3.37]}, "bonds_in_HSE06_Å": {"W–Se": [2.54]}, "band_gap_eV": {"HSE06": 1.79, "screened hybrid": 2.29, "r²SCAN+rVV10": 1.46, "rev-vdW-DF2": 1.37, "r²SCAN+rVV10 with spin–orbit coupling": 1.17}, "valence_band_from_the_vacuum_eV": {"HSE06": -5.56, "screened hybrid": -5.84, "r²SCAN+rVV10": -5.44, "rev-vdW-DF2": -5.41, "r²SCAN+rVV10 with spin–orbit coupling": -5.17}, "static_screening_length_in_r²SCAN+rVV10_Å": 45.5, "formation_energy_eV_per_formula_unit": {"HSE06": -1.91, "r²SCAN+rVV10": -1.59, "rev-vdW-DF2": -1.45}}, "formation_energy_when_neutral_eV": {"from hcp Ti": {"HSE06": 1.94, "r²SCAN+rVV10": 1.99, "rev-vdW-DF2": 2.15}}, "energy_released_as_the_free_neutral_atom_joins_the_sheet_eV": {"HSE06": 2.15, "r²SCAN+rVV10": 2.89, "rev-vdW-DF2": 3.26}, "charge_with_the_Fermi_level_at_mid_gap": {"HSE06": "0", "screened hybrid": "0", "r²SCAN+rVV10": "0", "rev-vdW-DF2": "0"}, "charges_stable_within_the_gap": {"HSE06": [1, 0, -1], "screened hybrid": [1, 0, -1]}, "charge_transition_levels": [{"transition": "(+1/0)", "from_the_vacuum_eV": {"HSE06": -5.47, "screened hybrid": -5.43, "r²SCAN+rVV10": -5.42, "rev-vdW-DF2": -5.46, "r²SCAN+rVV10 with spin–orbit coupling": -5.41}, "above_the_valence_band_eV": {"HSE06": 0.09, "screened hybrid": 0.41, "r²SCAN+rVV10": 0.02, "rev-vdW-DF2": -0.05, "r²SCAN+rVV10 with spin–orbit coupling": -0.24}, "below_the_conduction_band_eV": {"HSE06": 1.7, "screened hybrid": 1.88, "r²SCAN+rVV10": 1.44, "rev-vdW-DF2": 1.42, "r²SCAN+rVV10 with spin–orbit coupling": 1.41}}, {"transition": "(0/-1)", "from_the_vacuum_eV": {"HSE06": -3.91, "screened hybrid": -3.9, "r²SCAN+rVV10": -3.91, "rev-vdW-DF2": -3.89, "r²SCAN+rVV10 with spin–orbit coupling": -3.91}, "above_the_valence_band_eV": {"HSE06": 1.65, "screened hybrid": 1.95, "r²SCAN+rVV10": 1.53, "rev-vdW-DF2": 1.52, "r²SCAN+rVV10 with spin–orbit coupling": 1.25}, "below_the_conduction_band_eV": {"HSE06": 0.14, "screened hybrid": 0.34, "r²SCAN+rVV10": -0.07, "rev-vdW-DF2": -0.15, "r²SCAN+rVV10 with spin–orbit coupling": -0.09}}], "agreement_of_the_methods": "HSE06, r²SCAN+rVV10 and rev-vdW-DF2 agree on the sign of the formation energy from the elements, and span 0.21 eV, or 10% of the largest. HSE06, screened hybrid, r²SCAN+rVV10 and rev-vdW-DF2 agree on its charge at mid-gap. From the vacuum, the 4 functionals' (+1/0) levels span 0.05 eV, or 3% of HSE06's gap. From the vacuum, the 4 functionals' (0/-1) levels span 0.02 eV, or 1% of HSE06's gap.", "states": [{"charge": 1, "method": "HSE06", "net_spin_μB": 1, "structure": "One W lies in the sheet's middle plane, in a hollow, with 1 Ti at 2.46 Å, 2 W at 2.50 Å and 6 Se at 2.53 (×4) and 2.60 (×2) Å. One Ti lies 0.67 Å sideways from a site of W, with 6 Se at 2.37 (×2) and 2.96 (×4) Å and 5 W at 2.46, 2.90 (×2) and 3.49 (×2) Å.", "largest_moments_μB": ["Ti 0.47", "W 0.37"], "Bader_charges_e": ["W +0.86", "Ti +1.42"], "one_electron_levels_in_the_gap_eV": {"HSE06": ["1.48: up, empty, 64% on W, 30% on Se, 6% on Ti", "1.76: up, empty, 74% on W, 20% on Se, 6% on Ti", "0.81: down, empty, 52% on W, 25% on Ti, 23% on Se", "1.58: down, empty, 68% on W, 27% on Se"], "r²SCAN+rVV10 with spin–orbit coupling": ["0.18: empty", "0.92: empty", "0.98: empty", "1.14 (×2): empty"]}, "charge_correction_eV": 0.73, "nearest_atoms": ["W -1.06 0.61 0.00", "Ti 1.06 -0.61 0.00", "Se 2.41 -1.39 1.78", "Se 2.42 -1.39 -1.78", "W -1.17 3.11 0.00", "W -3.28 -0.54 0.00", "Se 0.48 1.78 1.63", "Se 0.48 1.78 -1.63", "Se -1.30 -1.31 1.63", "Se -1.31 -1.31 -1.63", "Se -2.84 1.64 1.59", "Se -2.85 1.64 -1.59", "W 2.24 -3.27 0.00", "W 3.95 -0.30 0.00", "W 2.24 2.67 0.00", "W -1.19 -3.28 0.00"], "next_states_found": [{"higher_by_eV": {"HSE06": 0.23}, "net_spin_μB": 1, "structure": "One W lies in the sheet's middle plane, in a hollow, with 6 Se at 2.52 (×2), 2.55 (×2) and 2.65 (×2) Å, 3 W at 2.54 (×2) and 3.81 Å and 1 Ti at 2.71 Å. One Ti lies 1.35 Å sideways from a site of W, with 6 Se at 2.44 (×2), 2.66 (×2) and 2.92 (×2) Å and 4 W at 2.54, 2.71, 2.74 and 3.51 Å. From it, that site's other neighbours are 2 Se at 3.85 Å."}]}, {"charge": 0, "method": "HSE06", "net_spin_μB": 0, "structure": "One W lies in the sheet's middle plane, in a hollow, with 1 Ti at 2.43 Å, 2 W at 2.49 Å and 6 Se at 2.54 (×4) and 2.58 (×2) Å. One Ti lies 0.60 Å sideways from a site of W, with 6 Se at 2.40 (×2) and 2.90 (×4) Å and 5 W at 2.43, 2.96 (×2) and 3.47 (×2) Å. Of the host's atoms, these have drawn together: W–W from 3.35 to 3.00 Å (×2).", "Bader_charges_e": ["W +0.82", "Ti +1.44"], "one_electron_levels_in_the_gap_eV": {"HSE06": ["0.07: filled, 49% on W, 26% on Ti, 25% on Se", "1.68: empty, 71% on W, 26% on Se"], "r²SCAN+rVV10 with spin–orbit coupling": ["0.03 (×2): filled", "1.07 (×2): empty"]}, "nearest_atoms": ["W -1.05 0.61 0.00", "Ti 1.05 -0.61 0.00", "Se 2.45 -1.41 1.77", "Se 2.45 -1.41 -1.77", "W -1.11 3.10 0.00", "W -3.24 -0.59 0.00", "Se 0.54 1.74 1.61", "Se 0.54 1.74 -1.61", "Se -1.24 -1.34 1.62", "Se -1.24 -1.34 -1.61", "Se -2.80 1.62 1.61", "Se -2.80 1.62 -1.61", "W 2.29 -3.30 0.00", "W 4.00 -0.33 0.00", "W 2.30 2.63 0.00", "W -1.13 -3.31 0.00"], "next_states_found": [{"higher_by_eV": {"HSE06": 0.41}, "net_spin_μB": 0, "structure": "One W lies in the sheet's middle plane, in a hollow, with 6 Se at 2.51 (×2), 2.56 (×2) and 2.66 (×2) Å, 3 W at 2.54 (×2) and 3.73 Å and 1 Ti at 2.76 Å. One Ti lies in the sheet's middle plane, in a hollow, with 6 Se at 2.45 (×2), 2.65 (×2) and 2.85 (×2) Å and 4 W at 2.52, 2.70, 2.76 and 3.51 Å. A site of W is empty, and around it Se–Se is 3.31, 3.33, 3.44, 3.68 (×2), 3.77 (×2) and 3.89 (×2) Å, against 3.28 and 3.35 Å in the perfect sheet."}]}, {"charge": -1, "method": "HSE06", "net_spin_μB": 1, "structure": "One W lies in the sheet's middle plane, in a hollow, with 6 Se at 2.51 (×2), 2.57 (×2) and 2.66 (×2) Å, 3 W at 2.55 (×2) and 3.83 Å and 1 Ti at 2.73 Å. One Ti lies in the sheet's middle plane, in a hollow, with 6 Se at 2.47 (×2), 2.64 (×2) and 2.77 (×2) Å and 4 W at 2.53, 2.63, 2.73 and 3.68 Å. A site of W is empty, and around it Se–Se is 3.26, 3.30, 3.35, 3.70 (×2), 3.73 (×2) and 3.80 (×2) Å, against 3.28 and 3.35 Å in the perfect sheet.", "largest_moments_μB": ["W 0.46", "Ti 0.17", "W 0.08", "W 0.07", "W 0.07"], "Bader_charges_e": ["W +0.92", "Ti +1.41"], "one_electron_levels_in_the_gap_eV": {"HSE06": ["0.21: up, filled, 56% on W, 29% on Se, 16% on Ti", "0.34: up, filled, 62% on W, 26% on Se, 12% on Ti", "0.65: up, filled, 64% on W, 30% on Se, 7% on Ti", "1.67: up, empty, 75% on W, 23% on Se", "0.27: down, filled, 55% on W, 28% on Se, 17% on Ti", "0.62: down, filled, 68% on W, 29% on Se", "1.64: down, empty, 68% on W, 27% on Se", "1.77: down, empty, 71% on W, 20% on Se, 10% on Ti"], "r²SCAN+rVV10 with spin–orbit coupling": ["0.06: filled", "0.16: filled", "0.25: filled", "0.43: filled", "0.48: filled", "1.07 (×2): empty", "1.14: empty"]}, "charge_correction_eV": 0.7, "nearest_atoms": ["W -1.37 0.32 0.00", "Ti 1.35 0.17 0.00", "Se 1.90 -1.56 1.67", "Se 1.90 -1.56 -1.67", "Se -1.80 -1.54 1.63", "Se -1.80 -1.54 -1.63", "W 3.71 -0.73 0.00", "W -3.68 -0.76 0.00", "W -1.64 2.87 0.00", "Se 0.00 1.73 1.65", "Se 0.00 1.73 -1.65", "W 1.70 2.77 0.00", "Se -3.24 1.39 1.57", "Se -3.24 1.39 -1.57", "Se 3.30 1.37 1.55", "Se 3.30 1.37 -1.55", "W -1.67 -3.50 0.00", "W 1.74 -3.49 0.00"], "next_states_found": [{"higher_by_eV": {"HSE06": 0.12}, "net_spin_μB": 1, "structure": "One W lies in the sheet's middle plane, in a hollow, with 1 Ti at 2.42 Å, 2 W at 2.51 Å and 6 Se at 2.54 (×4) and 2.56 (×2) Å. One Ti lies 0.56 Å sideways from a site of W, with 6 Se at 2.40 (×2) and 2.89 (×4) Å and 5 W at 2.42, 2.98 (×2) and 3.48 (×2) Å. Of the host's atoms, these have drawn together: W–W from 3.35 to 2.99 Å (×2) and W–W from 3.35 to 3.00 Å (×2)."}, {"higher_by_eV": {"HSE06": 0.41}, "net_spin_μB": 3, "structure": "One W lies in the sheet's middle plane, in a hollow, with 6 Se at 2.50 (×2), 2.58 (×2) and 2.67 (×2) Å, 3 W at 2.55 (×2) and 3.84 Å and 1 Ti at 2.75 Å. One Ti lies in the sheet's middle plane, in a hollow, with 6 Se at 2.47 (×2), 2.65 (×2) and 2.78 (×2) Å and 4 W at 2.53, 2.63, 2.75 and 3.68 Å. A site of W is empty, and around it Se–Se is 3.26, 3.30, 3.35, 3.74 (×2), 3.78 (×2) and 3.81 (×2) Å, against 3.28 and 3.35 Å in the perfect sheet."}]}], "lowest_neutral_shapes_of_the_search": [{"method": "r²SCAN+rVV10, roughly, in the small cell", "above_the_lowest_eV": 0.0, "net_spin_μB": 0, "structure": "One W lies in the sheet's middle plane, in a hollow, with 1 Ti at 2.42 Å, 2 W at 2.49 Å and 6 Se at 2.54 (×4) and 2.59 (×2) Å. One Ti lies 0.59 Å sideways from a site of W, with 6 Se at 2.39 (×2), 2.83 (×2) and 2.94 (×2) Å and 5 W at 2.42, 2.90, 2.96, 3.40 and 3.54 Å. Of the host's atoms, these have drawn together: W–W from 3.37 to 2.94 Å, W–W from 3.37 to 2.96 Å and W–W from 3.37 to 2.98 Å (×2)."}, {"method": "r²SCAN+rVV10, roughly, in the small cell", "above_the_lowest_eV": 0.36, "net_spin_μB": 0, "structure": "One Ti lies in the sheet's middle plane, in a hollow, with 3 W at 2.40 Å and 6 Se at 2.55 Å. Of the host's atoms, these have drawn together: W–W from 3.37 to 2.97 Å (×2), W–W from 3.37 to 2.99 Å (×2) and W–W from 3.37 to 3.00 Å (×2)."}, {"method": "r²SCAN+rVV10, roughly, in the small cell", "above_the_lowest_eV": 0.58, "net_spin_μB": 0, "structure": "One W lies in the sheet's middle plane, in a hollow, with 6 Se at 2.51 (×2), 2.56 (×2) and 2.67 (×2) Å, 3 W at 2.53 (×2) and 3.78 Å and 1 Ti at 2.70 Å. One Ti lies 1.39 Å sideways from a site of W, with 6 Se at 2.44 (×2), 2.64 (×2) and 2.89 (×2) Å and 4 W at 2.51, 2.71 (×2) and 3.51 Å. From it, that site's other neighbours are 2 Se at 3.85 Å. Of the host's atoms, these have drawn together: W–W from 3.37 to 2.99 Å."}, {"method": "r²SCAN+rVV10, roughly, in the small cell", "above_the_lowest_eV": 1.1, "net_spin_μB": 0, "structure": "One W lies 0.45 Å along the normal and 1.17 Å sideways from a site of W, with 1 Ti at 2.45 Å, 7 Se at 2.47 (×2), 2.69, 2.71, 2.94, 2.96 and 3.26 Å and 4 W at 2.67 (×2), 3.67 and 3.69 Å. From it, that site's other neighbours are 1 Se at 4.76 Å. One Ti lies 1.05 Å along the normal and 0.71 Å sideways from a site of W, with 4 Se at 2.32, 2.48, 2.52 and 2.55 Å and 5 W at 2.45, 2.92, 2.96, 3.63 and 3.74 Å."}], "run_times": ["r²SCAN+rVV10 single point in our DFT code (48 atoms): 22 s on 4 vCPUs (AMD EPYC).", "r²SCAN+rVV10 rough relaxations of the search, up to eight in turn, in our DFT code, 19 runs (49 atoms): 114 to 2,330 s each on 4 vCPUs (AMD EPYC 9755).", "relaxations with a learned potential, and not DFT (49 atoms): 6 s on one shared H100.", "r²SCAN+rVV10 single point in our DFT code, 7 runs (108 to 109 atoms): 34 to 248 s each on 16 vCPUs (AMD EPYC, AMD EPYC 9755).", "r²SCAN+rVV10 relaxation in our DFT code, 12 runs (109 atoms): 138 to 384 s each on 16 vCPUs (AMD EPYC 9755).", "HSE06 single point in our DFT code (108 atoms): 14 s on one H200.", "HSE06 relaxation in our DFT code, 11 runs (109 atoms): 14 to 27 s each on one H100.", "HSE06 search for a lower electronic state in our DFT code, 5 runs (109 atoms): 43 to 139 s each on one H100.", "r²SCAN+rVV10 search for a lower electronic state in our DFT code, 6 runs (109 atoms): 594 to 2,598 s each on 16 vCPUs (AMD EPYC 9755, Intel Xeon 6975P-C).", "screened hybrid single point in our DFT code (108 atoms): 32 s on one H200.", "screened hybrid single point with a search for a lower electronic state in our DFT code, 5 runs (109 atoms): 43 to 132 s each on one H100.", "rev-vdW-DF2 single point in our DFT code (108 atoms): 33 s on 16 vCPUs (AMD EPYC).", "rev-vdW-DF2 relaxation with a search for a lower electronic state in our DFT code, 5 runs (109 atoms): 147 to 501 s each on 16 vCPUs (AMD EPYC 9755).", "r²SCAN+rVV10 spin–orbit single point in our DFT code (108 atoms): 16 s on one H200.", "r²SCAN+rVV10 spin–orbit single point with a search for a lower electronic state in our DFT code, 5 runs (109 atoms): 21 to 57 s each on one H100."]}